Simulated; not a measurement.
{"formula": "Hg(OH)F", "space_group": "P2_12_12_1", "property": "lattice thermal conductivity", "of": {"temperature_K": 600}, "method": {"name": "the phonons' Boltzmann equation with three-phonon, four-phonon and isotope scattering, and wave-like tunnelling between branches, on forces from r²SCAN", "program": "The DFT code, phono3py 4.13 and FourPhonon 1.3, with our own scripts for the force constants", "known_error": "In our tests near 300 K, some in PBEsol, crystals that were too anharmonic for this method or had imaginary modes came out at 0.3 to 4 times the measured value."}, "notes": ["Wavevectors q are in the reciprocal axes of the conventional cell.", "The values leave out spin–orbit coupling.", "The remaining notes are on the crystal's structure and ground state.", "The gap in r²SCAN is typically 20 to 30% too narrow, by our tests."], "caution": "Some of these results are doubtful; see the notes after them.", "values": {"conductivity_W_per_m_K": null}, "structure": {"cell": {"a": 4.945, "b": 5.969, "c": 6.921}, "sites": [["Hg", "4a", 0.2463, 0.0039, 0.1386], ["O", "4a", 0.0361, 0.9023, 0.3891], ["H", "4a", 0.1397, 0.4893, 0.1081], ["F", "4a", 0.0957, 0.392, 0.6109]], "relaxed_in": "r²SCAN", "starting_structure": "a measured one from the Crystallography Open Database"}, "ground_state": {"method": "r²SCAN", "program": "dft", "energy_above_hull_meV_per_atom": 0, "magnetic_order": "none"}, "notes_on_the_results": {"notes": ["The conductivity isn't settled, since in displacements as large as thermal motion's at 600 K the cubic forces are 38.4% of the harmonic ones, and we trust force constants of the lattice at rest only up to 30%. The fitted force constants give no imaginary phonon.", "Its phonons' widths are on average 14.0% of their frequencies, where we trust this perturbation theory only up to 8%. Without four-phonon scattering, whose calculated rates are unsure once they are so high, the mean width would be 7.8%. The solution itself came to 1.41 W/(m K), as a mean over directions. That and the figures below may be far off, and count as no values. In our tests, crystals that were too anharmonic mostly came out at 0.4 to 0.9 times their measured conductivities, but CuI at 4 times. The force constants were fitted to the forces in 86 randomly displaced supercells, with Born charges found by perturbation theory with r²SCAN.", "By direction, the solution came to 1.47 W/(m K) along a, 0.74 along b and 2.01 along c.", "The heat capacity is 2.67 MJ/(m³ K). In displacements as large as classical thermal motion's, the cubic forces are 38% of the harmonic ones. The strongest bonds set that figure, which says little of a loosely held atom. Over all the modes, most of which carry little heat, the phonons' widths are on average 14.0% of their frequencies, and would be 7.8% without four-phonon scattering. Four-phonon collisions make 28% of the scattering of those that carry the heat.", "Half of the heat is carried by phonons below 38 cm⁻¹, and nine tenths below 121, in a spectrum that reaches 2962 and whose widest gap runs from 1227 to 2808. Half is carried by free paths of over 4.1 nm, in modes that hold 2.7% of the heat capacity. Half is carried by phonons that are faster than 1.7 km/s, and half by those that live longer than 3.2 ps. These medians follow whichever modes still carry the heat, so more scattering can raise them. Those figures are of the mean over directions. In the worst one, half of the heat is carried by modes that hold 0.78% of the heat capacity, and the carriers' velocities have a median component that way of 0.81 km/s, and their lifetimes a median of 4.1 ps. In the best, those are 1.7%, 1.8 km/s and 3.0 ps.", "By frequency, in steps of 50 cm⁻¹ from zero, the shares of the heat are 62, 23, 7, 1, 1, 2 and 2%, with 3% above 350. By branch, counted from the lowest at each wavevector, the first 6 carry 14, 23, 19, 6, 4 and 3%, and the other 42 together 32%.", "These are the 8 modes with the largest shares of the heat on this mesh of 441 wavevectors, each with its number of equivalent wavevectors, its frequency, speed and lifetime, and their joint share: branch 3 at q = (0, 0, 1/7), ×2, 26 cm⁻¹, 3.7 km/s, 8.7 ps, 2.2%; branch 3 at q = (0, 1/7, 1/7), ×4, 29 cm⁻¹, 3.1 km/s, 6.1 ps, 2.1%; branch 2 at q = (1/9, 2/7, 1/7), ×8, 26 cm⁻¹, 2.2 km/s, 8.1 ps, 2.0%; branch 2 at q = (1/9, 1/7, 1/7), ×8, 21 cm⁻¹, 1.8 km/s, 8.4 ps, 1.7%; branch 2 at q = (1/9, 0, 1/7), ×4, 18 cm⁻¹, 1.7 km/s, 15 ps, 1.5%; branch 2 at q = (2/9, 2/7, 1/7), ×8, 30 cm⁻¹, 2.1 km/s, 6.4 ps, 1.4%; branch 3 at q = (1/9, 1/7, 1/7), ×8, 35 cm⁻¹, 2.2 km/s, 4.0 ps, 1.3%; branch 2 at q = (2/9, 1/7, 1/7), ×8, 28 cm⁻¹, 1.9 km/s, 6.4 ps, 1.2%. The modes nearest Γ also stand for the longer waves that the mesh misses, so their shares, and those of the lowest frequencies, depend on the mesh. The four-phonon rates are sampled at random, so the lifetime and share of a mode that is scattered mostly that way can be far off.", "It would be 25% higher without four-phonon scattering, the same with one isotope of each element, and the same by relaxation times. Tunnelling between modes gives 41% of it, or 0.58 W/(m K), which is left out of the shares of the heat above. Our own correction for the longest sound waves, which phono3py's mesh samples poorly, gives 4% of the conductivity. In grains of 100 nm, whose walls scatter every phonon, it is 1.34 W/(m K), or 95% as much. That includes 0.58 W/(m K) of tunnelling, which was calculated again with the walls' scattering added to the modes' widths. Of the heat in those grains, tunnelling aside, half is carried below 39 cm⁻¹ and nine tenths below 130, and the lowest three branches carry 53%. With tunnelling, the conductivity within such a grain is 1.43 W/(m K) along a, 0.71 along b and 1.90 along c. Tunnelling isn't calculated again for the mean values without four-phonon scattering and with one isotope of each element, but is held at 0.58 W/(m K).", "By the fitted force constants, the lowest optical mode at Γ is 28 cm⁻¹, moving the atoms mostly along c, with 87% of its kinetic energy on Hg; and the lowest mode of the waves that double the cell, at q = (0, 1/2, 0), is 21 cm⁻¹, moving the atoms mostly along c, with 86% of its kinetic energy on Hg. Under 40 cm⁻¹ the fit can be off by tens of cm⁻¹, and can hide a weak instability. A mode can be low because its atoms are heavy, so these shares needn't show which atom is held most loosely.", "At 600 K its phonons are strongly damped. Heat then also shifts their frequencies, which is left out, and can change the value by a third or more. Hydrogen's zero-point motion is large, and its effect on the force constants is left out. In our test, r²SCAN gave LiH 1.5 times its measured conductivity, and NaH 3 times a pressed pellet's.", "A separate calculation of its harmonic spectrum, by frozen waves, found no imaginary mode at its own wavevectors."]}, "run_times": {"this_property": ["Drawing of randomly displaced supercells: 3 s on 4 vCPUs (AMD EPYC).", "r²SCAN single point, 90 runs: from 6 s (48 atoms, 12 k-points) to 30 s (80 atoms, 18 k-points) on 16 vCPUs, summing to 19 min.", "r²SCAN DFPT permittivity and Born charges with their ground state (16 atoms, 72 k-points, further k-points of its own for the field's response): 30 s on 16 vCPUs (AMD EPYC).", "phono3py and FourPhonon, phonon Boltzmann transport with three-phonon scattering and randomly sampled four-phonon processes, after a fit of force constants to given forces (16 atoms, 441 three-phonon q-points): 2.8 min on 16 vCPUs (AMD EPYC).", "Together these used 6.1 vCPU-hours."]}}